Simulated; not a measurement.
{"formula": "BaLa2Ni9", "space_group": "R-3m", "property": "magnetic moments under pressure", "method": {"name": "r²SCAN, from cells of slightly less and more volume with the shape and atoms relaxed, at 0 K", "program": "dft", "known_error": "In our tests of r²SCAN on three strongly magnetic metals, the net moment's fall with pressure was within 12% of the measured one in two of them, but three times too small in YFe₂, and in 29 crystals whose d ln m/d ln V was 1 or more, another meta-GGA found no magnetic order in half, and typically differed by a factor of two in the rest."}, "caution": "The crystal's structure or ground state is in some doubt; see the notes after the results.", "structure": {"cell": {"a": 5.104, "c": 24.54}, "sites": [["Ba", "3a", 0, 0, 0], ["La", "6c", 0, 0, 0.1371], ["Ni", "3b", 0, 0, 0.5], ["Ni", "6c", 0, 0, 0.3317], ["Ni", "18h", 0.1674, 0.8326, 0.2521]], "relaxed_in": "r²SCAN", "starting_structure": "a guess, made by putting other elements into a known structure and scaling its cell"}, "values": {"log_moment_slope_with_log_volume": 2.64, "hydrostatic_bulk_modulus_GPa": 111}, "ground_state": {"method": "r²SCAN", "program": "dft", "energy_above_hull_meV_per_atom": 121, "magnetic_order": "ferromagnetic", "kind_of_order_is_decided_in_this_method": false}, "notes_on_the_results": {"notes": ["With 2% less and more volume (steps of 0.02 in ln V), and the shape and atoms relaxed, in the same magnetic order, the pressure changes by +2.33 and −2.13 GPa, which is a bulk modulus of 111 GPa. Each 1% of volume changes a by 0.34% and c by 0.31%.", "The integral of the spin density's size, which is 0.25 μB per atom, changes by −5.29% when squeezed and by +5.29% when stretched, so d ln m/d ln V is 2.64. The net moment changes by −0.071 and +0.068 μB per formula unit.", "The remaining notes are on the crystal's structure and ground state.", "The magnetic order is undecided, since the lowest states are too close to rank with confidence. DFT often gives a metal weak moments that the real one lacks, so this one's may not be real."]}, "run_times": {"this_property": ["r²SCAN relaxation in a fixed cell, 5 runs (12 atoms, 500 k-points, spin-polarised): from 41 s to 89 s (both of those: 2 steps) on 16 vCPUs (Intel Xeon), summing to 5.2 min."]}}